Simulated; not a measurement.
{"formula": "La2AgO2", "space_group": "I4/mmm", "property": "relaxed structure and formation energy", "method": {"name": "r²SCAN", "program": "dft", "known_error": "On oxides and halides in our tests, it missed measured formation enthalpies by 0.07 eV per atom and volumes by 1% on average. Its competing phases and elements may have used any of our builds. Put on one zero, their energies agreed within 0.13 meV per atom in nine of ten, but about one magnetic run in fifty ended in another state."}, "notes": ["A learned potential took the relaxation's first steps, and DFT finished it. No distortion of lower symmetry was looked for, except any that an order of spins or orbitals brings, so the crystal may be unstable against one.", "The hull is built from a list of measured and predicted phases of these elements, in the same method. Most of those were relaxed by a learned potential and then loosely by DFT, which in a few left the potential's cell as it was.", "In our tests the cohesive energies of 22 transition metals missed by 0.4 eV per atom on average, and a compound carries its elements' errors in proportion.", "The states at the Fermi level are averaged over about 0.1 eV.", "The formation energy is relative to fcc Ag, double hcp La and O₂ molecules.", "Our list of phases has no other structure of this formula, so none was compared."], "values": {"formation_energy_eV_per_atom": -2.554, "energy_above_hull_meV_per_atom": 0, "cohesive_energy_eV_per_atom": 5.84, "band_gap_eV": 0.0, "states_at_fermi_level_per_eV_per_atom": 0.3, "unenhanced_sommerfeld_coefficient_mJ_per_K2_per_mol_of_atoms": 0.72, "density_g_per_cm3": 6.31, "volume_Å3_per_atom": 21.98, "magnetic_order": "none", "dimensions_of_bonding": 3, "is_polar": false, "nearest_neighbours_Å": {"La–O": 2.38, "Ag–La": 3.56}, "neighbours": {"Ag": "8 La at 3.56 Å", "La": "4 O at 2.38 Å, 4 Ag at 3.56 Å and 4 La at 3.77 Å", "O": "4 La at 2.38 Å"}, "lowest_mixture_of_other_formulas": [{"formula": "La2O3", "space_group": "P-3m1", "share_of_atoms": 0.667, "formation_energy_eV_per_atom": -3.683, "structure_is_from": "the Materials Project"}, {"formula": "LaAg2", "space_group": "Imma", "share_of_atoms": 0.2, "formation_energy_eV_per_atom": -0.3, "structure_is_from": "the Materials Project"}, {"formula": "LaAg", "space_group": "Pnma", "share_of_atoms": 0.133, "formation_energy_eV_per_atom": -0.268, "structure_is_by_analogy": true}], "energy_above_that_mixture_meV_per_atom": -3}, "structure": {"cell": {"a": 4.131, "c": 12.884}, "sites": [["Ag", "2a", 0, 0, 0], ["La", "4e", 0, 0, 0.3423], ["O", "4d", 0, 0.5, 0.25]], "relaxed_in": "r²SCAN", "before_relaxation": {"source": "a calculated one from the Alexandria database", "space_group": "I4/mmm", "cell": {"a": 4.147, "c": 12.938}, "sites": [["Ag", "2a", 0, 0, 0], ["La", "4e", 0, 0, 0.3416], ["O", "4d", 0, 0.5, 0.25]]}}, "notes_on_the_results": {"notes": ["Through its 4 O, La shares edges with 4 La, and corners with 4 La (La–O–La 120°). That count leaves out Ag.", "The relaxed crystal is itself among the listed phases, one from Alexandria.", "No lower state came from starting with parallel or opposed spins."]}, "run_times": {"relaxation_and_ground_state": ["The learned potential PET-MAD, first guess at the structure, which DFT may not use (5 atoms): 10 s on 4 vCPUs (AMD EPYC).", "r²SCAN single point, 8 runs: from 7 s (5 atoms, 288 k-points, light settings) to 13 s (10 atoms, 144 k-points, spin-polarised, light settings) on 4 vCPUs (AMD EPYC), summing to 84 s.", "r²SCAN single point (10 atoms, 144 k-points, spin-polarised, light settings): 6 s on 16 vCPUs (AMD EPYC).", "r²SCAN relaxation (5 atoms, 400 k-points, 6 steps): 20 s on 4 vCPUs (AMD EPYC).", "r²SCAN single point with band energies (5 atoms, 400 k-points, bands at 184 k-points): 16 s on 4 vCPUs (AMD EPYC).", "Together these used 10 vCPU-minutes."]}}